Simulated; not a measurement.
{"formula": "Cr2S3", "space_group": "P-1", "property": "Bader charges", "method": {"name": "r²SCAN, with Bader's analysis of the density", "program": "our DFT code", "known_error": "In our tests on over 100 crystals, our DFT code's and VASP's mean charges of an element differed by 0.01 e in the median, and by about 0.3 e at most, in perchlorates, where our DFT code's match a calculation with all the electrons."}, "notes": ["Sites are numbered by element in the order of the structure's list, and are given only where an element's atoms differ by 0.05 e or more.", "A Bader charge is not an oxidation state: in a salt it's usually smaller, and in an alloy it also counts how the atoms share the space.", "Our own script averages the atoms' charges, and gives any maximum of the density on a bond between two like atoms of a non-metal or metalloid to those atoms.", "The remaining notes are on the crystal's structure and ground state.", "r²SCAN can choose the wrong magnetic order, or give one to a crystal that really has none."], "caution": "The crystal's structure or ground state is in some doubt; see the notes after the results.", "values": {"mean_charges_e": {"Cr": 1.39, "S": -0.93}, "charges_of_unlike_sites_e": {"S1": -0.85, "S2": -0.92, "S3": -0.92, "S4": -1.02, "S5": -0.92, "S6": -0.93}, "mean_basin_volumes_Å3": {"Cr": 9.5, "S": 22.1}}, "structure": {"cell": {"a": 6.533, "b": 6.896, "c": 8.126, "alpha": 90.56, "beta": 104.48, "gamma": 105}, "sites": [["Cr", "2i", -0.0022, 0.2568, 0.4774], ["Cr", "2i", 0.3149, 0.0678, 0.8399], ["Cr", "2i", 0.3231, 0.5933, 0.8255], ["Cr", "2i", 0.3281, 0.826, 0.3243], ["S", "2i", 0.0532, 0.7605, 0.8155], ["S", "2i", 0.0582, 0.2689, 0.7872], ["S", "2i", 0.2722, 0.57, 0.5233], ["S", "2i", 0.2756, 0.0652, 0.527], ["S", "2i", 0.3976, 0.0941, 0.1414], ["S", "2i", 0.4114, 0.6093, 0.1334]], "relaxed_in": "r²SCAN", "starting_structure": "a guess, made by putting other elements into another crystal's structure, and relaxing or resizing it with learned potentials"}, "ground_state": {"method": "r²SCAN", "program": "our DFT code", "energy_above_hull_meV_per_atom": 16, "magnetic_order": "antiferromagnetic"}, "notes_on_the_results": {"notes": ["The remaining notes are on the crystal's structure and ground state.", "The crystal lies 16 meV per atom above another structure of this formula, a measured one (COD 9007441) in space group R-3.", "Against the structure on which the magnetic orders were first compared, the lowest one's relaxation strains the crystal by up to 1.4% and shifts atoms by up to 0.11 Å.", "Without a U, the gap in r²SCAN of a compound with moments on an open d shell can be several times too narrow."]}, "run_times": {"this_property": ["Our DFT code, r²SCAN single point with Bader charges (20 atoms, 120 k-points, spin-polarised): 88 s on 16 vCPUs (AMD EPYC)."]}}